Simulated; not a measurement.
{"formula": "Ag3PdCl8", "space_group": "R-3m", "property": "plasma frequency and Fermi velocity", "method": {"name": "r²SCAN+rVV10", "program": "The DFT code and BoltzTraP2 26.3.1", "known_error": "In our tests on 28 metals, its plasma frequencies missed the measured ones by 13% in the median and were mostly too high, most of all in the magnets Fe and FeSn, at 1.7 and 2.6 times the measured."}, "notes": ["BoltzTraP2 interpolated the bands from 553 irreducible k-points. The sums over the Fermi surface are at 300 K, without spin–orbit coupling. The plasma frequency is Drude's, unscreened. All electrons are taken to have one mean free path λ, which isn't calculated. Correlations that make electrons heavier are left out.", "These are the figures of the magnetic order that is given, and can change much with that order.", "The remaining notes are on the crystal's structure and ground state.", "Without a U, r²SCAN+rVV10 can turn an insulating oxide or halide with moments into a metal.", "r²SCAN+rVV10 can give a metal moments that are too large, or that the real one lacks, and can choose the wrong order."], "caution": "The crystal's structure or ground state is in some doubt; see the notes after the results.", "values": {"plasma_frequency_eV": 0.83, "rms_fermi_velocity_1e5_m_per_s": 0.97, "resistivity_times_mean_free_path_1e-16_ohm_m2": 77.2, "lowest_plasma_frequency_eV": 0.56, "highest_plasma_frequency_eV": 0.93, "resistivity_times_mean_free_path_along_best_axis_1e-16_ohm_m2": 61.1, "resistivity_times_mean_free_path_along_worst_axis_1e-16_ohm_m2": 163, "spin_polarisation_of_current_percent": -98}, "structure": {"cell": {"a": 7.8, "c": 16.377}, "sites": [["Ag", "9d", 0.5, 0, 0.5], ["Pd", "3b", 0, 0, 0.5], ["Cl", "6c", 0, 0, 0.2334], ["Cl", "18h", 0.1403, 0.8597, 0.5832]], "relaxed_in": "r²SCAN+rVV10", "starting_structure": "a calculated one from the Alexandria database"}, "ground_state": {"method": "r²SCAN+rVV10", "program": "dft", "energy_above_hull_meV_per_atom": 42, "magnetic_order": "ferromagnetic", "kind_of_order_is_decided_in_this_method": false}, "notes_on_the_results": {"notes": ["The plasma frequency is 0.93 eV in the ab plane and 0.56 along c, with a root mean square of 0.83.", "The resistivity times λ is 61.1 × 10⁻¹⁶ Ω m² in the ab plane and 163 along c, with a harmonic mean of 77.2.", "The mean plasma frequency is 0.09 eV for the majority spin and 0.82 eV for the minority spin, which add in squares. In these sums the two spins have 0.01 and 0.66 states per eV and atom, with root-mean-square velocities of 0.97 and 0.97 × 10⁵ m/s. With one relaxation time, the current's spin polarisation is 98%, in favour of the minority spin.", "The remaining notes are on the crystal's structure and ground state.", "The crystal's relaxation began in space group C2/m with 12 atoms in the primitive cell, and ended within 0.03 Å of the higher symmetry of space group R-3m.", "The magnetic order is undecided, since a rougher run with opposed spins, which are slight within the atomic spheres, ended near or below parallel spins and wasn't followed up."]}, "run_times": {"this_property": ["r²SCAN+rVV10 single point with band energies, 6 runs (12 atoms, 7×7×7 k-mesh, spin-polarised): from 16 s (bands at 76 k-points) to 59 s (bands at 320 k-points) on 16 vCPUs, summing to 3.7 min.", "BoltzTraP2, band interpolation and Boltzmann transport, 3 runs (12 atoms, 10 bands): from 4 s (76 irreducible k-points) to 5 s (224 irreducible k-points) on 4 vCPUs (AMD EPYC), summing to 13 s.", "Together these used 60 vCPU-minutes."]}}